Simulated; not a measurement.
{"formula": "Ti3V3Sb2", "space_group": "R32", "property": "Bader charges", "method": {"name": "r²SCAN, with Bader's analysis of the density", "program": "our DFT code", "known_error": "In our tests on over 100 crystals, our DFT code's and VASP's mean charges of an element differed by 0.01 e in the median, and by about 0.3 e at most, in perchlorates, where our DFT code's match a calculation with all the electrons."}, "notes": ["A Bader charge is not an oxidation state: in a salt it's usually smaller, and in an alloy it also counts how the atoms share the space.", "Our own script averages the atoms' charges, and gives any maximum of the density on a bond between two like atoms of a non-metal or metalloid to those atoms.", "Electrons between the atoms, as in an electride, count as an atom's unless the density has a maximum there.", "The values leave out spin–orbit coupling.", "The remaining notes are on the crystal's structure and ground state.", "r²SCAN can give a metal moments that are too large, or that the real one lacks, and can choose the wrong order."], "caution": "The crystal's structure or ground state is in some doubt; see the notes after the results.", "structure": {"cell": {"a": 7.208, "c": 8.737}, "sites": [["Ti", "9d", 0.7497, 0, 0], ["V", "9e", 0.2531, 0, 0.5], ["Sb", "6c", 0, 0, 0.2519]], "relaxed_in": "r²SCAN", "starting_structure": "a calculated one from the Open Quantum Materials Database"}, "values": {"mean_charges_e": {"Ti": 0.9, "V": 0.17, "Sb": -1.6}, "mean_basin_volumes_Å3": {"Ti": 11.9, "V": 14.6, "Sb": 25.8}}, "ground_state": {"method": "r²SCAN", "program": "our DFT code", "energy_above_hull_meV_per_atom": 53, "magnetic_order": "antiferromagnetic"}, "notes_on_the_results": {"notes": ["The remaining notes are on the crystal's structure and ground state.", "In its magnetic order, a distortion strains the crystal by up to 0.2%, which is averaged out in the structure that is given."]}, "run_times": {"this_property": ["Our DFT code, r²SCAN single point with Bader charges (16 atoms, 432 k-points, spin-polarised): 4.8 min on 16 vCPUs (AMD EPYC)."]}}